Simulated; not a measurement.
{"material": "amorphous SiO₂/largely crystalline HfO₂ with an oxide layer of 75% Mo and 25% La", "family": "dipole layers between amorphous silica and largely crystalline hafnia", "design": {"dopant": "Mo", "codopant": "La", "share": 25}, "added_cations_1e14_per_cm2": {"La": 1.81, "Mo": 5.44}, "method": "Learned potentials made this structure. NEP89 quenched the two films, and PET-MAD relaxed them, and then, with every mass set to 25 u, melted the middle of the stack at 5000 K, held it at 3200 K for 4.5 ps, cooled it to 1400 K in 9 ps and then to 100 K, and relaxed it. r²SCAN at 500 eV (PAW, Γ point, dipole correction) then relaxed it for up to 12 steps, towards 0.12 eV/Å. Atoms tagged 0 stayed where the potentials put them, and those tagged 2 moved as one body. The undoped stacks' and crystalline oxides' values were calculated beforehand in the DFT code, with the same PAW files. A threshold shift is the vacuum step of a blank, which is the same stack with a layer of HfO₂, less this stack's.", "check_against_measurements": "This method missed its check: for six elements, differences between mean shifts were 0.32 V off, where 0.25 was allowed and predicting no change gives 0.44. That supports a large change's direction, and not its size. The other quantities are unchecked. No measured shift was compared for Mo.", "limits": "There is no silicon channel, gate metal or fixed charge, and the layer was put at the interface by hand. The potentials have no explicit long-range electrostatics. PET-MAD's energies favour large dipoles more than r²SCAN's do, so it probably exaggerates differences between layers. The slab's free faces can set its gap. The melt's height is fixed by an assumed volume for each oxide, which the added thickness mostly repeats.", "note": "This is one small glass. Its step scatters from glass to glass by 0.6 to 1.2 V, depending on the layer, so only the mean of many is a prediction. A state's shares are as the DFT code divides it among the atoms, and another division would give other shares.", "zero_of_the_shifts": "The blank only adds HfO₂ to HfO₂, which should shift nothing, yet its vacuum step lies 0.26 ± 0.05 V from that of the stack with no layer, for an unknown cause. So the zero of these shifts is unsure by about that much, and those from the blank were mostly more negative than the measured ones.", "threshold_shift_of_all_cells_V": {"mean": -0.326, "standard_error": 0.084, "cells": 125, "mean_from_the_stack_with_no_layer": -0.053}, "r2SCAN": {"vacuum_step_hafnia_less_silica_eV": -2.147, "slab_gap_eV": 2.191, "highest_filled_state_shares": {"Si": 0.03, "O": 0.94, "Hf": 0.0, "Mo": 0.0, "La": 0.03}, "lowest_empty_state_shares": {"Si": 0.0, "O": 0.37, "Hf": 0.05, "Mo": 0.57, "La": 0.01}, "threshold_shift_V": 0.673, "largest_force_left_eV_per_angstrom": 0.21, "dopants": {"La": {"effective_coordination_number": 4.89, "oxygen_bond_angstrom": 2.373, "share_of_its_oxygens_on_Si": 0.27, "share_of_its_oxygens_on_Hf": 0.55}, "Mo": {"effective_coordination_number": 3.86, "oxygen_bond_angstrom": 1.776, "share_of_its_oxygens_on_Si": 0.12, "share_of_its_oxygens_on_Hf": 0.5}}, "Si_O_Si_bridges": 43, "oxygens_on_one_Si": 10, "O_O_bonds": 0}, "structure_from_the_learned_potentials": {"cell_angstrom": [10.5, 10.5, 30.0], "elements": "Si Si O O O O O Si O O Si O O O Si O O O Si O O Si Si O O O O Si O O O O Si O Si O Si O Si O O O O O Si O Si Si Si O O Si Si O O O O O O Si O O O O O Si O Si Si O Si O O O O Hf O Hf Hf Hf O O O O O O Hf Hf Hf O O O Hf Hf Hf O O O O O Hf O O O O Hf Hf O O Hf O Hf O O O Hf Hf O O O Hf Hf O O Hf O Hf Hf O Hf O Hf O O O O O O O O O O O O O O O O O O O Mo Mo La O O Mo O O Mo O Mo O O O O O O O O Mo La O", "tags": "00011101010000001100100100011011000111101101111110000000010110110001011022212212211211211212211211212222111122221212121212111122212211111111222211111111111111111111111111111", "positions_angstrom": [[7.484, 8.54, 6.007], [7.099, 0.85, 5.996], [1.597, 6.34, 5.665], [4.888, 5.123, 19.145], [5.424, 4.524, 12.219], [6.485, 2.438, 11.063], [4.735, 9.194, 8.674], [1.27, 9.603, 10.931], [6.748, 2.186, 5.129], [0.943, 0.621, 10.478], [2.865, 2.581, 6.132], [6.34, 3.605, 7.24], [8.898, 7.745, 6.054], [1.711, 3.65, 5.696], [1.023, 4.974, 6.307], [5.766, 0.5, 6.896], [4.548, 8.696, 14.487], [8.018, 4.498, 11.657], [5.43, 6.338, 5.771], [4.28, 2.982, 5.492], [6.457, 4.745, 9.623], [6.027, 9.98, 8.146], [9.657, 0.68, 7.826], [9.988, 2.828, 11.136], [5.428, 6.012, 7.386], [2.886, 7.628, 7.622], [1.308, 4.886, 7.909], [4.001, 4.573, 13.011], [1.73, 6.291, 10.017], [9.919, 5.189, 6.115], [6.463, 0.46, 9.355], [10.486, 5.188, 12.293], [6.574, 5.019, 8.023], [10.076, 2.051, 8.62], [5.82, 3.424, 5.699], [1.758, 2.969, 9.923], [5.565, 1.191, 10.527], [5.191, 0.057, 11.584], [3.194, 5.711, 10.467], [6.456, 7.503, 5.341], [4.227, 1.927, 9.94], [9.866, 5.063, 9.776], [7.07, 8.876, 7.555], [2.443, 8.962, 10.009], [6.564, 4.051, 11.106], [9.576, 9.438, 17.766], [9.588, 4.408, 11.244], [0.919, 9.089, 13.817], [8.902, 9.506, 10.442], [3.097, 2.569, 7.732], [2.08, 8.963, 5.536], [1.762, 10.338, 6.366], [2.645, 7.499, 6.017], [8.332, 1.097, 7.016], [2.472, 10.2, 7.81], [7.482, 9.965, 5.196], [10.321, 6.966, 8.065], [10.339, 8.814, 10.862], [4.007, 6.961, 5.328], [0.561, 5.83, 9.004], [1.755, 9.522, 12.487], [2.395, 1.121, 5.611], [9.226, 10.071, 8.939], [3.731, 4.533, 9.472], [0.201, 0.15, 6.696], [9.241, 6.435, 6.944], [7.943, 5.784, 7.636], [0.423, 2.088, 10.04], [3.154, 8.936, 8.544], [7.624, 8.624, 10.779], [3.227, 2.997, 9.264], [5.884, 4.93, 5.043], [5.708, 4.128, 22.94], [5.711, 7.629, 22.934], [8.236, 0.635, 23.135], [8.336, 9.519, 19.244], [8.233, 7.633, 23.131], [4.452, 0.628, 24.518], [2.922, 9.184, 19.485], [9.702, 4.131, 24.53], [2.982, 7.625, 23.125], [1.441, 7.805, 18.953], [3.397, 0.829, 15.276], [0.461, 0.641, 22.936], [6.7, 9.518, 21.211], [3.186, 8.827, 17.309], [4.453, 4.126, 24.523], [2.646, 1.972, 19.465], [0.549, 7.599, 20.827], [5.742, 2.38, 24.897], [9.356, 3.507, 20.104], [0.458, 4.129, 22.946], [9.702, 7.632, 24.518], [0.932, 9.109, 17.131], [0.691, 4.164, 20.763], [3.302, 2.374, 24.952], [9.342, 8.482, 20.548], [1.699, 2.429, 21.187], [0.494, 9.383, 24.881], [9.831, 9.614, 13.678], [1.87, 9.379, 23.413], [0.46, 7.627, 22.936], [2.986, 0.632, 23.127], [3.303, 9.376, 24.939], [6.809, 5.825, 21.157], [1.453, 5.695, 13.487], [5.824, 4.0, 20.756], [2.795, 4.819, 11.859], [8.552, 5.887, 24.951], [9.705, 0.632, 24.521], [5.713, 0.639, 22.938], [1.866, 2.379, 23.426], [6.955, 0.802, 19.182], [5.742, 9.38, 24.885], [4.021, 0.301, 19.948], [7.118, 5.881, 23.423], [1.035, 5.828, 17.887], [8.234, 4.132, 23.143], [2.9, 5.374, 17.054], [3.304, 5.881, 24.949], [6.003, 7.671, 20.761], [7.121, 9.383, 23.422], [1.637, 5.86, 21.358], [0.633, 7.234, 16.63], [5.711, 0.832, 20.81], [6.975, 2.399, 21.312], [4.451, 7.626, 24.513], [1.866, 5.876, 23.425], [8.555, 9.382, 24.949], [9.885, 3.418, 15.764], [0.492, 5.883, 24.897], [7.118, 2.382, 23.428], [1.708, 3.872, 19.062], [1.26, 9.674, 15.273], [7.134, 7.835, 19.118], [1.84, 9.128, 21.199], [4.427, 2.628, 20.54], [4.273, 7.841, 20.035], [7.913, 6.727, 16.578], [6.991, 3.627, 19.108], [8.554, 2.381, 24.957], [5.742, 5.88, 24.89], [0.494, 2.378, 24.9], [2.982, 4.128, 23.14], [3.852, 2.836, 17.836], [0.904, 7.496, 13.815], [9.113, 1.951, 14.282], [5.665, 4.387, 16.344], [10.337, 5.92, 19.639], [1.096, 2.296, 16.073], [1.398, 1.474, 13.435], [4.352, 4.496, 17.555], [6.907, 5.819, 15.496], [8.211, 5.708, 18.771], [8.93, 2.293, 17.554], [0.722, 4.496, 14.826], [4.692, 8.518, 16.205], [5.942, 9.525, 16.759], [7.211, 10.425, 13.759], [8.405, 2.206, 19.212], [4.231, 6.854, 10.84], [2.351, 2.038, 14.723], [8.787, 0.388, 11.48], [9.309, 0.847, 19.905], [6.727, 6.664, 14.017], [3.539, 5.795, 13.947], [8.036, 4.434, 15.226], [1.802, 0.286, 18.634], [3.586, 3.238, 13.858], [5.28, 6.799, 16.463], [8.732, 0.493, 13.311], [5.586, 8.404, 11.978], [9.963, 4.75, 17.292]]}, "structure_after_r2SCAN": {"cell_angstrom": [10.5, 10.5, 30.0], "elements": "Si Si O O O O O Si O O Si O O O Si O O O Si O O Si Si O O O O Si O O O O Si O Si O Si O Si O O O O O Si O Si Si Si O O Si Si O O O O O O Si O O O O O Si O Si Si O Si O O O O Hf O Hf Hf Hf O O O O O O Hf Hf Hf O O O Hf Hf Hf O O O O O Hf O O O O Hf Hf O O Hf O Hf O O O Hf Hf O O O Hf Hf O O Hf O Hf Hf O Hf O Hf O O O O O O O O O O O O O O O O O O O Mo Mo La O O Mo O O Mo O Mo O O O O O O O O Mo La O", "tags": "00011101010000001100100100011011000111101101111110000000010110110001011022212212211211211212211211212222111122221212121212111122212211111111222211111111111111111111111111111", "positions_angstrom": [[7.484, 8.54, 6.007], [7.099, 0.85, 5.996], [1.597, 6.34, 5.665], [5.857, 4.82, 18.91], [5.693, 4.8, 12.136], [6.507, 2.488, 11.068], [4.735, 9.194, 8.674], [1.288, 9.583, 10.866], [6.748, 2.186, 5.129], [0.97, 0.581, 10.378], [2.865, 2.581, 6.132], [6.34, 3.605, 7.24], [8.898, 7.745, 6.054], [1.711, 3.65, 5.696], [1.023, 4.974, 6.307], [5.766, 0.5, 6.896], [5.498, 8.594, 14.25], [8.17, 4.438, 11.668], [5.43, 6.338, 5.771], [4.28, 2.982, 5.492], [6.554, 4.756, 9.61], [6.027, 9.98, 8.146], [9.657, 0.68, 7.826], [10.066, 2.758, 11.149], [5.428, 6.012, 7.386], [2.886, 7.628, 7.622], [1.308, 4.886, 7.909], [4.311, 4.807, 12.96], [1.776, 6.239, 10.033], [9.919, 5.189, 6.115], [6.483, 0.458, 9.355], [10.666, 5.064, 12.336], [6.574, 5.019, 8.023], [10.076, 2.051, 8.62], [5.82, 3.424, 5.699], [1.803, 2.961, 9.926], [5.614, 1.217, 10.535], [5.278, 0.098, 11.613], [3.278, 5.681, 10.382], [6.456, 7.503, 5.341], [4.264, 1.907, 9.934], [9.941, 5.045, 9.816], [7.07, 8.876, 7.555], [2.485, 8.923, 10.011], [6.717, 4.088, 11.077], [10.572, 9.135, 17.587], [9.73, 4.352, 11.271], [1.017, 9.055, 13.756], [8.964, 9.456, 10.398], [3.097, 2.569, 7.732], [2.08, 8.963, 5.536], [1.762, 10.338, 6.366], [2.645, 7.499, 6.017], [8.332, 1.097, 7.016], [2.472, 10.2, 7.81], [7.482, 9.965, 5.196], [10.321, 6.966, 8.065], [10.394, 8.742, 10.788], [4.007, 6.961, 5.328], [0.586, 5.835, 9.004], [1.751, 9.574, 12.416], [2.395, 1.121, 5.611], [9.251, 10.052, 8.913], [3.795, 4.501, 9.397], [0.201, 0.15, 6.696], [9.241, 6.435, 6.944], [7.943, 5.784, 7.636], [0.474, 2.068, 10.003], [3.154, 8.936, 8.544], [7.686, 8.564, 10.663], [3.267, 2.969, 9.256], [5.884, 4.93, 5.043], [6.795, 3.829, 22.656], [6.797, 7.33, 22.649], [9.322, 0.336, 22.85], [9.363, 9.253, 19.072], [9.319, 7.334, 22.847], [5.538, 0.329, 24.233], [3.956, 8.914, 19.196], [10.788, 3.832, 24.245], [4.068, 7.326, 22.84], [2.494, 7.515, 18.679], [4.198, 0.752, 14.773], [1.548, 0.342, 22.652], [7.762, 9.226, 20.941], [4.148, 8.651, 16.998], [5.54, 3.828, 24.239], [3.687, 1.686, 19.185], [1.619, 7.307, 20.552], [6.828, 2.082, 24.613], [10.382, 3.26, 19.89], [1.544, 3.83, 22.662], [10.788, 7.333, 24.234], [1.898, 8.934, 16.884], [1.757, 3.888, 20.471], [4.389, 2.075, 24.668], [10.418, 8.212, 20.338], [2.771, 2.158, 20.919], [1.58, 9.084, 24.596], [9.945, 9.619, 13.826], [2.956, 9.08, 23.129], [1.546, 7.328, 22.651], [4.072, 0.333, 22.843], [4.389, 9.078, 24.654], [7.841, 5.535, 20.882], [1.696, 5.761, 13.345], [6.851, 3.714, 20.478], [3.037, 4.804, 11.833], [9.638, 5.588, 24.667], [10.792, 0.334, 24.236], [6.799, 0.34, 22.654], [2.952, 2.08, 23.142], [7.985, 0.518, 18.928], [6.828, 9.081, 24.601], [5.062, 0.021, 19.639], [8.204, 5.582, 23.138], [2.054, 5.62, 17.577], [9.32, 3.833, 22.859], [3.891, 5.066, 16.784], [4.39, 5.582, 24.664], [7.032, 7.386, 20.488], [8.207, 9.084, 23.137], [2.733, 5.563, 21.078], [1.715, 7.036, 16.327], [6.743, 0.543, 20.53], [8.03, 2.106, 21.025], [5.537, 7.327, 24.228], [2.952, 5.577, 23.141], [9.641, 9.083, 24.665], [10.731, 3.223, 15.57], [1.579, 5.584, 24.613], [8.204, 2.084, 23.144], [2.739, 3.562, 18.774], [1.739, 9.623, 15.073], [8.194, 7.562, 18.896], [2.933, 8.829, 20.929], [5.48, 2.317, 20.289], [5.338, 7.591, 19.692], [8.854, 6.542, 16.396], [8.012, 3.361, 18.846], [9.64, 2.082, 24.672], [6.828, 5.581, 24.605], [1.58, 2.079, 24.616], [4.069, 3.829, 22.856], [4.891, 2.503, 17.571], [0.888, 7.477, 13.706], [9.903, 1.954, 14.056], [6.64, 4.161, 16.12], [11.401, 5.653, 19.398], [1.91, 2.084, 15.802], [2.293, 1.681, 13.002], [5.332, 4.188, 17.314], [7.85, 5.655, 15.287], [9.249, 5.434, 18.539], [9.935, 2.052, 17.354], [1.51, 4.392, 14.678], [5.66, 8.312, 15.952], [6.924, 9.263, 16.56], [7.508, 10.988, 13.967], [9.432, 1.944, 19.019], [4.29, 6.86, 10.65], [3.15, 2.03, 14.416], [8.88, 0.272, 11.484], [10.336, 0.579, 19.696], [7.69, 6.517, 13.837], [3.781, 6.105, 13.736], [8.967, 4.269, 15.019], [2.797, 0.016, 18.37], [4.268, 3.509, 13.943], [6.178, 6.578, 16.172], [9.036, 0.595, 13.29], [5.653, 8.398, 11.738], [10.921, 4.571, 17.101]]}, "run_times": ["melt and quench of 2 cells with the learned potential PET-MAD, 64 runs (173 atoms): 2,351 to 5,609 s each on 4 vCPUs (AMD EPYC, Intel Xeon).", "r²SCAN relaxation, 127 runs (173 atoms): 161 to 933 s each on 16 vCPUs (AMD EPYC, Intel Xeon).", "HSE06 single point, 4 runs (173 atoms): 524 to 1,061 s each on 16 vCPUs (AMD EPYC, Intel Xeon)."]}